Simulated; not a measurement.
{"formula": "Zr5In6", "space_group": "Immm", "property": "orbital make-up of the electronic states", "method": {"name": "r²SCAN, with Löwdin's projections of the states", "program": "our DFT code", "known_error": "In our tests on 61 crystals, our DFT code and VASP agreed within 0.05 eV on a centre and 1 point on a share nine times in ten, but another choice of orbitals often changes a share by 10 to 60% of itself, and typically moves a centre by 0.1 eV, or by 0.3 for an early metal's d and 0.7 for a metal's p."}, "notes": ["Our DFT code projects the states on free atoms' orbitals, made orthogonal by Löwdin's method, and our own script averages over energy, so counts and shares are approximate.", "A shell's centre is the mean energy of the middle 80% of its filled states, over all its element's atoms, and its marks are the means around their 10% and 90% points. Its count includes its share of the bonds, so a formally empty shell has one too.", "Energies are from the Fermi level, and states are counted down to −17 eV. A shell may have gaps between its marks, so its centre is a mean and needn't be a level. Weight in a distant band can pull a mark far out, and the centre too.", "Densities of states are of both spins, and are converged to about 5%, except beside narrow peaks and in dips. Those at the Fermi level are averaged over about 0.1 eV, so beside a steep edge they take in its tail.", "The rest of the states lies in shells that aren't named, such as most elements' outer s, or in no orbital, as between the atoms. Most metals' empty p shells aren't projected on, so their neighbours' counts and shares take in part of that weight.", "These states are calculated without spin–orbit coupling, which would split In 5p."], "caution": "The crystal's structure or ground state is in some doubt; see the notes after the results.", "structure": {"cell": {"a": 4.85, "b": 7.353, "c": 14.051}, "sites": [["Zr", "2a", 0, 0, 0], ["Zr", "4i", 0, 0, 0.2958], ["Zr", "4j", 0.5, 0, 0.1476], ["In", "4h", 0, 0.197, 0.5], ["In", "8l", 0, 0.2881, 0.1484]], "relaxed_in": "r²SCAN", "starting_structure": "a calculated one from the Alexandria database"}, "values": {"filled_shells": {"Zr 4d": {"electrons_per_atom": 3.2, "centre_eV": -1.63, "lower_mark_eV": -4.9, "upper_mark_eV": -0.4}, "In 5s": {"electrons_per_atom": 1.1, "centre_eV": -6.1, "lower_mark_eV": -8.2, "upper_mark_eV": -3.1}, "In 5p": {"electrons_per_atom": 2.2, "centre_eV": -2.8, "lower_mark_eV": -6.5, "upper_mark_eV": -0.9}}, "states_at_the_fermi_level_per_eV_per_atom": 0.53, "mean_states_per_eV_per_atom_in_ranges_from_the_fermi_level": {"−1.5 to 0 eV": 0.75, "−0.3 to 0 eV": 0.46, "0 to 0.3 eV": 0.56, "0 to 1.5 eV": 0.71}, "shares_at_the_fermi_level_percent": {"Zr 4d": 74, "In 5p": 18, "In 5s": 2, "the rest": 5}, "states_at_the_fermi_level_per_eV_per_atom_of_its_element": {"Zr 4d": 0.85, "In 5s": 0.022, "In 5p": 0.18}}, "ground_state": {"method": "r²SCAN", "program": "our DFT code", "energy_above_hull_meV_per_atom": 101, "magnetic_order": "none", "kind_of_order_is_decided_in_this_method": false}, "notes_on_the_results": {"notes": ["Within 1.5 eV of the Fermi level the density of states, per eV and atom and averaged over about 0.1 eV, is highest (1.05) at −0.85 eV. It stays above half of that from −1.53 to −0.33 eV, which reaches beyond those 1.5 eV. Within 1.5 eV of the Fermi level it is lowest (0.44) at −0.25 eV.", "The remaining notes are on the crystal's structure and ground state.", "The magnetic order is undecided, since the lowest states are too close to rank with confidence."]}, "run_times": {"this_property": ["Our DFT code, r²SCAN single point with density of states (11 atoms, 8×8×8 k-mesh, 14×14×14 k-mesh for the density of states): 44 s on 16 vCPUs (AMD EPYC)."]}}